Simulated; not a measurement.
{"film": "amorphous HfO₂", "guest": "Re", "method": "Plane-wave PAW DFT in our DFT code, at Γ, in fixed periodic cells with one added atom of the guest. Many starts were proposed by a learned potential, and r²SCAN found every structure here, with a cutoff of 330 eV, coarse grids and a held total spin. Energies are single points at those structures, with a free spin and the program's search for lower electronic states, in r²SCAN, r²SCAN+rVV10 and PBEsol at 570 eV, and in HSE06 and DD-PBE0 at 510 eV. (The cutoffs are smooth, and the program's warnings quote their upper ends, 10% higher.) Another method may prefer another site, spin or path than r²SCAN's. DD-PBE0 is PBE0 with 1/ε∞ of exact exchange, here 0.23. A full shell with a wide gap was tested for a magnetic state only in r²SCAN. There is no spin–orbit coupling, and no thermal or zero-point term. A cell's highest filled and lowest empty Kohn–Sham levels are given where they lie at the guest, shifted for its images, which can put them outside the gap.", "cells": "The film is modelled by 6 periodic cells, with no surface, which were chosen from 12 for a low energy and a wide gap. First the learned potential PET-MAD-S 1.6 quenched them from the melt at a median rate of about 70 K/ps, with springs to keep hot anions from pairing. r²SCAN, in an earlier build of our DFT code, then aged each by keeping whichever of over 100 local disturbances lowered it, and r²SCAN+rVV10 relaxed it to zero stress. This record uses 4 of them.", "check_against_measurements": "We found no measured energy of solution or charge level to check these against. Ten ions' bonds in silica, two silicate glasses and As₂Se₃ were a mean of 3.7% from those in X-ray absorption, and mostly too long, which missed our mark of 3%. The measured ions have compensating charges nearby, which these lack, and six are in a glass of another composition.", "known_errors": "Cells scatter by a median 0.14 eV, and in 10 trials another seed's first search moved the stablest energy by a mean of 0.15 eV (each about 6% of a typical one), and at worst by 0.65 eV. In cells four times as large, 9 energies at charge +1 moved by a mean of 0.02 eV (about 1%), 16 at +2 by 0.10 eV (2%), and 10 at higher charges by 0.25 eV (5%), and at worst by 0.53 eV. About a tenth of charged sites have a potential that is centred away from the guest, and can be further off. VASP's r²SCAN, at the same structures, differed from 21 energies of solution by a mean of 0.04 eV (1.5%). A search twice as hard found a site over 0.1 eV lower for 16 of 81 charges, and ended that much higher for 3. Real films have rarer and deeper sites, and other defects, than a few small cells do, and their density may differ.", "film_alone": {"atoms_in_a_cell": {"Hf": 36, "O": 72}, "density_g_per_cm3": 9.71, "r²SCAN_permittivity_at_Γ_as_a_median_of_three_cells": {"static": 19.0, "optical": 4.43}, "gap_at_Γ_eV": {"r²SCAN": 4.46, "r²SCAN+rVV10": 4.43, "PBEsol": 3.91, "HSE06": 5.57, "DD-PBE0": 6.14}}, "definitions": "An energy of solution is that of moving one atom from its own crystal (hcp Re, relaxed in each semilocal method on a dense mesh), or from the vacuum, to the lowest site found in a cell. Any electrons go to or from the middle of that method's gap. A real contact sets another Fermi level, and each eV higher adds the charge × 1 eV, so a negative energy needn't mean that the metal dissolves. A charge is the whole cell's, and needn't be the guest's oxidation state. Its images are corrected by Kumagai and Oba's scheme. Charges from 0 to +6 were tried. A learned potential relaxed over 100 starts in a cell, in its voids and its bonds, and at each charge r²SCAN relaxed the lowest few and some others. In cell 1 r²SCAN also started from low sites found there for Ru, Au and Rh. In cell 3 r²SCAN also started from low sites found there for Ag, Sn and Bi. In cell 4 r²SCAN also started from low sites found there for Nb, In and Mg. The guest replaces no atom, so a slow reaction with the film could end lower. A charge has values only if r²SCAN leaves no loose electron, hole or spin in the film in at least half of the cells, though the film's own bonds may take up or give a pair of electrons. A level under 0 or over the gap lies in a band. Two of the film's atoms count as bonded up to 0.33 Å over their covalent radii's sum, unless both are Si, Ge, B or P and they share two or more N, O or C neighbours. A bond is listed as broken or made only if their distance also changes by over 0.5 Å, and a metal's contacts with metals, Si or Ge aren't listed.", "stablest_charge_at_mid-gap": {"r²SCAN": "+3", "r²SCAN+rVV10": "+3", "PBEsol": "+3", "HSE06": "+4", "DD-PBE0": "+4"}, "its_mean_energy_of_solution_eV": {"from_its_crystal": {"r²SCAN": 2.83, "r²SCAN+rVV10": 2.65, "PBEsol": 2.97}, "from_the_free_atom": {"r²SCAN": -4.67, "r²SCAN+rVV10": -5.31, "PBEsol": -5.82, "HSE06": -4.76, "DD-PBE0": -4.73}}, "references'_moments_μB": {"the_free_atom": 5.0}, "mean_charge_levels_over_the_valence_edge_eV": {"r²SCAN": {"+6/+5": 1.0, "+5/+4": 1.24, "+4/+3": 2.12, "+3/+2": 2.41, "+2/+1": 2.91, "+1/0": 3.3}, "r²SCAN+rVV10": {"+6/+5": 1.0, "+5/+4": 1.23, "+4/+3": 2.11, "+3/+2": 2.39, "+2/+1": 2.9, "+1/0": 3.29}, "PBEsol": {"+6/+5": 0.92, "+5/+4": 1.31, "+4/+3": 1.79, "+3/+2": 2.08, "+2/+1": 2.43, "+1/0": 2.94}, "HSE06": {"+6/+5": 1.56, "+5/+4": 1.82, "+4/+3": 2.93, "+3/+2": 3.2, "+2/+1": 3.71, "+1/0": 4.04}, "DD-PBE0": {"+6/+5": 1.86, "+5/+4": 2.12, "+4/+3": 3.19, "+3/+2": 3.47, "+2/+1": 3.97, "+1/0": 4.32}}, "methods_agree_on": {"the_stablest_charge": false, "the_sign_from_its_crystal": true, "the_sign_from_the_free_atom": true}, "by_charge": {"0": {"mean_from_its_crystal_eV": {"r²SCAN": 4.75, "r²SCAN+rVV10": 4.58, "PBEsol": 4.56}, "mean_from_the_free_atom_eV": {"r²SCAN": -2.75, "r²SCAN+rVV10": -3.38, "PBEsol": -4.23, "HSE06": -2.01, "DD-PBE0": -2.06}, "r²SCAN_lowest_sites": {"cell 1": {"from_its_crystal_eV": 5.07, "film's_bonds_changed": {"broken": {"Hf–O": 1}}, "neighbours_Å": "O 1.99, O 2.01, O 2.04, O 2.12, O 2.54", "guest's_Bader_charge_e": 0.52, "cell's_moment_μB": 1.0, "guest's_Hirshfeld_moment_μB": 0.68, "highest_filled_level": {"over_the_film's_valence_edge_eV": 2.19, "share_on_the_guest": 0.48}, "lowest_empty_level": {"over_the_film's_valence_edge_eV": 3.53, "share_on_the_guest": 0.45}}, "cell 2": {"film's_bonds_changed": {"broken": {"Hf–O": 35}, "made": {"Hf–O": 34}}, "neighbours_Å": "O 2.10, O 2.14, O 2.17, O 2.18, O 2.22, O 2.33, Hf 2.75", "guest's_Bader_charge_e": 0.98, "cell's_moment_μB": 1.0}, "cell 3": {"film's_bonds_changed": {"broken": {"Hf–O": 1}, "made": {"Hf–O": 2}}, "neighbours_Å": "O 1.99, O 2.10, O 2.14, O 2.22, Hf 2.73", "guest's_Bader_charge_e": 0.5, "cell's_moment_μB": 1.0, "guest's_Hirshfeld_moment_μB": 0.81, "highest_filled_level": {"over_the_film's_valence_edge_eV": 2.56, "share_on_the_guest": 0.55}, "lowest_empty_level": {"over_the_film's_valence_edge_eV": 3.96, "share_on_the_guest": 0.48}}, "cell 4": {"from_its_crystal_eV": 4.77, "film's_bonds_changed": {"broken": {"Hf–O": 1}, "made": {"Hf–O": 1}}, "guest's_Bader_charge_e": 0.52, "cell's_moment_μB": 1.0, "guest's_Hirshfeld_moment_μB": 0.88, "highest_filled_level": {"over_the_film's_valence_edge_eV": 2.5, "share_on_the_guest": 0.51}, "lowest_empty_level": {"over_the_film's_valence_edge_eV": 3.82, "share_on_the_guest": 0.56}}}}, "+1": {"mean_from_its_crystal_eV": {"r²SCAN": 3.68, "r²SCAN+rVV10": 3.5, "PBEsol": 3.57}, "mean_from_the_free_atom_eV": {"r²SCAN": -3.82, "r²SCAN+rVV10": -4.46, "PBEsol": -5.21, "HSE06": -3.27, "DD-PBE0": -3.32}, "r²SCAN_lowest_sites": {"cell 1": {"from_its_crystal_eV": 4.38, "charge_correction_in_that_eV": 0.04, "film's_bonds_changed": {"broken": {"Hf–O": 24}, "made": {"Hf–O": 25}}, "neighbours_Å": "O 2.07, O 2.09, O 2.20, O 2.23, O 2.26, O 2.29, Hf 2.59", "guest's_Bader_charge_e": 1.02, "cell's_moment_μB": 0, "highest_filled_level": {"over_the_film's_valence_edge_eV": 2.55, "share_on_the_guest": 0.61}}, "cell 2": {"charge_correction_in_that_eV": 0.04, "film's_bonds_changed": {"broken": {"Hf–O": 35}, "made": {"Hf–O": 34}}, "neighbours_Å": "O 2.09, O 2.13, O 2.18, O 2.18, O 2.22, O 2.35", "guest's_Bader_charge_e": 0.98, "cell's_moment_μB": 0, "highest_filled_level": {"over_the_film's_valence_edge_eV": 2.54, "share_on_the_guest": 0.61}}, "cell 3": {"charge_correction_in_that_eV": 0.08, "film's_bonds_changed": {"broken": {"Hf–O": 1}, "made": {"Hf–O": 1}}, "neighbours_Å": "O 1.96, O 2.10, O 2.12, O 2.14, Hf 2.72", "guest's_Bader_charge_e": 0.86, "cell's_moment_μB": 2.0, "guest's_Hirshfeld_moment_μB": 1.53, "highest_filled_level": {"over_the_film's_valence_edge_eV": 2.09, "share_on_the_guest": 0.55}, "lowest_empty_level": {"over_the_film's_valence_edge_eV": 3.3, "share_on_the_guest": 0.53}}, "cell 4": {"from_its_crystal_eV": 3.41, "charge_correction_in_that_eV": 0.04, "film's_bonds_changed": {"broken": {"Hf–O": 32}, "made": {"Hf–O": 32}}, "neighbours_Å": "O 2.01, O 2.03, O 2.10, O 2.14, O 2.26, O 2.36", "guest's_Bader_charge_e": 1.14, "cell's_moment_μB": 0, "highest_filled_level": {"over_the_film's_valence_edge_eV": 2.83, "share_on_the_guest": 0.53}}}}, "+2": {"mean_from_its_crystal_eV": {"r²SCAN": 3.01, "r²SCAN+rVV10": 2.82, "PBEsol": 3.1}, "mean_from_the_free_atom_eV": {"r²SCAN": -4.5, "r²SCAN+rVV10": -5.14, "PBEsol": -5.69, "HSE06": -4.19, "DD-PBE0": -4.22}, "r²SCAN_lowest_sites": {"cell 1": {"charge_correction_in_that_eV": 0.24, "film's_bonds_changed": {"broken": {"Hf–O": 25}, "made": {"Hf–O": 25}}, "guest's_Bader_charge_e": 1.41, "cell's_moment_μB": 1.0, "guest's_Hirshfeld_moment_μB": 0.82, "highest_filled_level": {"over_the_film's_valence_edge_eV": 2.1, "share_on_the_guest": 0.51}, "lowest_empty_level": {"over_the_film's_valence_edge_eV": 3.18, "share_on_the_guest": 0.59}, "atoms_within_3.6_Å_of_the_guest_xyz": "O 0.62 0.41 1.92; O -0.61 -1.93 -0.51; O -1.65 0.81 1.09; O 0.76 2.03 0.04; O -0.63 0.52 -2.01; O 1.60 -0.82 -1.36; Hf 2.52 0.81 -0.32; Hf 0.03 -1.32 -2.66; Hf -0.29 2.40 2.00; Hf 0.60 -1.37 2.78; Hf 1.04 -3.23 0.09; O -3.23 0.07 -1.31; O -0.11 -3.03 1.81"}, "cell 2": {"charge_correction_in_that_eV": 0.24, "film's_bonds_changed": {"broken": {"Hf–O": 34}, "made": {"Hf–O": 34}}, "neighbours_Å": "O 2.04, O 2.08, O 2.12, O 2.14, O 2.22, O 2.28", "guest's_Bader_charge_e": 1.36, "cell's_moment_μB": 1.0, "guest's_Hirshfeld_moment_μB": 0.8, "highest_filled_level": {"over_the_film's_valence_edge_eV": 1.86, "share_on_the_guest": 0.57}, "lowest_empty_level": {"over_the_film's_valence_edge_eV": 3.11, "share_on_the_guest": 0.57}}, "cell 3": {"charge_correction_in_that_eV": 0.31, "film's_bonds_changed": "none", "neighbours_Å": "O 2.00, O 2.03, O 2.07, O 2.13", "guest's_Bader_charge_e": 1.27, "cell's_moment_μB": 3.0, "guest's_Hirshfeld_moment_μB": 2.28, "highest_filled_level": {"over_the_film's_valence_edge_eV": 1.85, "share_on_the_guest": 0.58}, "lowest_empty_level": {"over_the_film's_valence_edge_eV": 3.3, "share_on_the_guest": 0.45}, "atoms_within_3.6_Å_of_the_guest_xyz": "O -1.61 0.03 -1.20; O 0.89 1.02 -1.51; O 1.09 -1.38 1.09; O -1.32 -0.44 1.60; Hf -0.89 -1.63 -2.33; O -1.61 -2.51 -0.50; Hf -2.89 -1.22 0.48; Hf 1.15 2.97 -0.96; Hf -2.50 1.95 -1.07; Hf 0.13 -3.33 0.40; O 0.68 -3.00 -1.59; O 0.85 -1.01 -3.25; Hf 0.34 -1.53 3.14; O 2.98 -1.81 -0.78; O -1.08 1.93 2.83"}, "cell 4": {"from_its_crystal_eV": 2.42, "charge_correction_in_that_eV": 0.26, "film's_bonds_changed": {"broken": {"Hf–O": 32}, "made": {"Hf–O": 31}}, "guest's_Bader_charge_e": 1.49, "cell's_moment_μB": 1.0, "guest's_Hirshfeld_moment_μB": 0.78, "highest_filled_level": {"over_the_film's_valence_edge_eV": 1.94, "share_on_the_guest": 0.51}, "lowest_empty_level": {"over_the_film's_valence_edge_eV": 3.54, "share_on_the_guest": 0.51}}}}, "+3": {"mean_from_its_crystal_eV": {"r²SCAN": 2.83, "r²SCAN+rVV10": 2.65, "PBEsol": 2.97}, "mean_from_the_free_atom_eV": {"r²SCAN": -4.67, "r²SCAN+rVV10": -5.31, "PBEsol": -5.82, "HSE06": -4.61, "DD-PBE0": -4.62}, "r²SCAN_lowest_sites": {"cell 1": {"from_its_crystal_eV": 3.41, "charge_correction_in_that_eV": 0.62, "film's_bonds_changed": {"broken": {"Hf–O": 24}, "made": {"Hf–O": 24}}, "neighbours_Å": "O 2.04, O 2.05, O 2.07, O 2.10, O 2.11, O 2.20, Hf 2.71", "guest's_Bader_charge_e": 1.81, "cell's_moment_μB": 2.0, "guest's_Hirshfeld_moment_μB": 1.5, "highest_filled_level": {"over_the_film's_valence_edge_eV": 1.53, "share_on_the_guest": 0.49}, "lowest_empty_level": {"over_the_film's_valence_edge_eV": 2.96, "share_on_the_guest": 0.55}, "atoms_within_3.6_Å_of_the_guest_xyz": "O -0.47 -1.97 -0.28; O 0.64 0.20 1.94; O -0.58 0.48 -1.93; O 0.79 1.94 0.14; O -1.61 0.74 1.15; O 1.62 -0.83 -1.23; Hf 2.60 0.74 -0.21; Hf 0.11 -1.39 -2.58; Hf -0.25 2.31 2.11; Hf 0.66 -1.50 2.97; O -3.18 0.01 -1.21"}, "cell 2": {"charge_correction_in_that_eV": 0.64, "film's_bonds_changed": {"broken": {"Hf–O": 35}, "made": {"Hf–O": 34}}, "neighbours_Å": "O 1.96, O 2.07, O 2.07, O 2.12, O 2.17, O 2.22", "guest's_Bader_charge_e": 1.76, "cell's_moment_μB": 2.0, "guest's_Hirshfeld_moment_μB": 1.5, "highest_filled_level": {"over_the_film's_valence_edge_eV": 1.13, "share_on_the_guest": 0.54}, "lowest_empty_level": {"over_the_film's_valence_edge_eV": 2.5, "share_on_the_guest": 0.56}, "atoms_within_3.6_Å_of_the_guest_xyz": "O 1.28 0.94 1.15; O 0.67 1.13 -1.60; O 0.87 -1.42 -1.23; O -0.49 -1.60 1.30; O -1.53 -0.84 -1.28; O -1.02 1.18 1.58; Hf -1.25 0.76 -2.59; O 0.25 3.16 0.06; Hf 3.10 0.19 0.71; Hf -2.31 -2.19 0.25; Hf -1.36 -0.40 2.93; Hf -2.08 2.52 0.29; O -2.92 -0.81 1.62; O 3.29 -0.14 -1.36; Hf 0.51 2.83 2.10; Hf -0.57 -2.40 -2.59; Hf 2.09 0.17 -2.91"}, "cell 3": {"charge_correction_in_that_eV": 0.74, "film's_bonds_changed": {"broken": {"Hf–O": 6}, "made": {"Hf–O": 4}}, "guest's_Bader_charge_e": 1.87, "cell's_moment_μB": 2.0, "guest's_Hirshfeld_moment_μB": 1.61, "highest_filled_level": {"over_the_film's_valence_edge_eV": 1.77, "share_on_the_guest": 0.52}, "lowest_empty_level": {"over_the_film's_valence_edge_eV": 3.36, "share_on_the_guest": 0.57}}, "cell 4": {"from_its_crystal_eV": 1.98, "charge_correction_in_that_eV": 0.45, "film's_bonds_changed": {"broken": {"Hf–O": 35}, "made": {"Hf–O": 33}}, "neighbours_Å": "O 1.97, O 1.99, O 2.00, O 2.03, O 2.05, O 2.21", "guest's_Bader_charge_e": 1.89, "cell's_moment_μB": 2.0, "guest's_Hirshfeld_moment_μB": 1.48, "highest_filled_level": {"over_the_film's_valence_edge_eV": 1.72, "share_on_the_guest": 0.37}, "lowest_empty_level": {"over_the_film's_valence_edge_eV": 3.1, "share_on_the_guest": 0.5}}}}, "+4": {"mean_from_its_crystal_eV": {"r²SCAN": 2.94, "r²SCAN+rVV10": 2.75, "PBEsol": 3.14}, "mean_from_the_free_atom_eV": {"r²SCAN": -4.57, "r²SCAN+rVV10": -5.21, "PBEsol": -5.65, "HSE06": -4.76}, "r²SCAN_lowest_sites": {"cell 1": {"from_its_crystal_eV": 3.53, "charge_correction_in_that_eV": 1.09, "film's_bonds_changed": {"broken": {"Hf–O": 26}, "made": {"Hf–O": 26}}, "neighbours_Å": "O 1.96, O 1.99, O 2.04, O 2.09, O 2.09, O 2.10", "guest's_Bader_charge_e": 2.21, "cell's_moment_μB": 3.0, "guest's_Hirshfeld_moment_μB": 2.14, "highest_filled_level": {"over_the_film's_valence_edge_eV": 1.08, "share_on_the_guest": 0.53}, "lowest_empty_level": {"over_the_film's_valence_edge_eV": 2.65, "share_on_the_guest": 0.5}, "atoms_within_3.6_Å_of_the_guest_xyz": "O 1.22 -0.19 1.52; O -0.32 -1.95 -0.15; O -1.36 0.75 1.32; O 1.64 -0.67 -1.11; O -0.48 0.52 -1.97; O 0.85 1.90 0.25; Hf 2.75 0.78 -0.04; Hf 0.36 -1.35 -2.63; O -2.93 0.02 -1.04; Hf -0.18 2.49 2.18; Hf 0.96 -1.56 3.00; Hf -3.09 1.71 0.14"}, "cell 2": {"charge_correction_in_that_eV": 1.27, "film's_bonds_changed": {"broken": {"Hf–O": 16}, "made": {"Hf–O": 19}}, "guest's_Bader_charge_e": 2.24, "cell's_moment_μB": 3.0, "guest's_Hirshfeld_moment_μB": 2.16, "highest_filled_level": {"over_the_film's_valence_edge_eV": 0.47, "share_on_the_guest": 0.55}, "lowest_empty_level": {"over_the_film's_valence_edge_eV": 2.2, "share_on_the_guest": 0.53}, "atoms_within_3.6_Å_of_the_guest_xyz": "O 0.19 -1.30 -1.49; O -1.68 0.70 -0.79; O 1.11 1.13 -1.26; O -0.67 1.28 1.45; O -1.13 -1.43 0.96; O 1.77 -0.86 0.68; Hf 2.86 0.89 0.13; Hf -2.84 -1.27 -0.38; Hf -1.89 2.74 -0.14; Hf -1.94 -0.23 2.69; Hf 1.83 -2.49 -1.44; O 2.10 2.64 0.63; O 0.01 3.48 -0.34; O 3.07 -0.64 -1.66"}, "cell 3": {"charge_correction_in_that_eV": 1.37, "film's_bonds_changed": {"broken": {"Hf–O": 6}, "made": {"Hf–O": 4}}, "guest's_Bader_charge_e": 2.27, "cell's_moment_μB": 3.0, "guest's_Hirshfeld_moment_μB": 2.24, "highest_filled_level": {"over_the_film's_valence_edge_eV": 0.7, "share_on_the_guest": 0.56}, "lowest_empty_level": {"over_the_film's_valence_edge_eV": 2.68, "share_on_the_guest": 0.56}, "atoms_within_3.6_Å_of_the_guest_xyz": "O 0.90 -0.57 -1.64; O -1.76 0.54 -0.73; O -0.89 -1.85 -0.19; O -1.09 0.50 1.69; O 1.92 -0.57 0.72; O 0.90 1.87 0.47; Hf -0.06 -2.42 -2.01; Hf -0.30 -0.64 3.16; O -1.49 2.87 0.39; O 0.97 1.01 2.99; Hf -2.93 1.47 0.79; Hf 2.91 -1.23 -1.26; Hf -0.34 2.67 2.11; Hf 2.72 1.35 1.61; O 0.70 -2.27 2.64"}, "cell 4": {"from_its_crystal_eV": 1.91, "charge_correction_in_that_eV": 1.0, "film's_bonds_changed": {"broken": {"Hf–O": 35}, "made": {"Hf–O": 33}}, "neighbours_Å": "O 1.98, O 1.99, O 1.99, O 1.99, O 2.00, O 2.14", "guest's_Bader_charge_e": 2.23, "cell's_moment_μB": 3.0, "guest's_Hirshfeld_moment_μB": 2.06, "highest_filled_level": {"over_the_film's_valence_edge_eV": 1.12, "share_on_the_guest": 0.54}, "lowest_empty_level": {"over_the_film's_valence_edge_eV": 2.87, "share_on_the_guest": 0.42}, "atoms_within_3.6_Å_of_the_guest_xyz": "O 0.93 0.62 1.64; O -0.21 1.60 -1.15; O 1.48 -0.82 -1.05; O -0.23 -1.81 0.80; O -1.65 0.49 1.03; O -1.19 -0.61 -1.67; Hf -2.37 -1.41 0.86; Hf 1.63 -2.61 0.12; Hf 0.39 -1.45 -2.72; Hf -1.83 2.48 0.77; O 2.27 2.30 0.04; Hf 1.22 2.65 1.81; O 2.35 -1.77 1.89; Hf -1.58 1.59 -2.72"}}}, "+5": {"mean_from_its_crystal_eV": {"r²SCAN": 3.93, "r²SCAN+rVV10": 3.74, "PBEsol": 3.79}, "mean_from_the_free_atom_eV": {"r²SCAN": -3.57, "r²SCAN+rVV10": -4.22, "PBEsol": -5.0, "HSE06": -3.79, "DD-PBE0": -3.78}, "r²SCAN_lowest_sites": {"cell 1": {"from_its_crystal_eV": 4.4, "charge_correction_in_that_eV": 1.81, "film's_bonds_changed": {"broken": {"Hf–O": 27}, "made": {"Hf–O": 25}}, "neighbours_Å": "O 1.83, O 1.92, O 1.97, O 2.02, O 2.08, O 2.13", "guest's_Bader_charge_e": 2.51, "cell's_moment_μB": 2.0, "guest's_Hirshfeld_moment_μB": 1.37, "highest_filled_level": {"over_the_film's_valence_edge_eV": 0.41, "share_on_the_guest": 0.52}, "lowest_empty_level": {"over_the_film's_valence_edge_eV": 1.69, "share_on_the_guest": 0.52}}, "cell 2": {"charge_correction_in_that_eV": 2.04, "film's_bonds_changed": {"broken": {"Hf–O": 15}, "made": {"Hf–O": 19}}, "neighbours_Å": "O 1.87, O 1.94, O 1.96, O 1.98, O 2.02, O 2.08", "guest's_Bader_charge_e": 2.56, "cell's_moment_μB": 2.0, "guest's_Hirshfeld_moment_μB": 1.39, "highest_filled_level": {"over_the_film's_valence_edge_eV": 0.16, "share_on_the_guest": 0.52}, "lowest_empty_level": {"over_the_film's_valence_edge_eV": 1.01, "share_on_the_guest": 0.54}, "atoms_within_3.6_Å_of_the_guest_xyz": "O -0.41 1.02 1.52; O -1.59 0.79 -0.81; O 0.12 -1.26 -1.50; O 1.68 -0.83 0.63; O 1.10 1.11 -1.27; O -1.15 -1.46 0.92; Hf 2.85 0.91 0.09; Hf -2.85 -1.28 -0.40; Hf -1.99 -0.30 2.69; Hf 1.78 -2.49 -1.50; O 2.10 2.67 0.57; O -0.02 3.47 -0.39; Hf -1.98 2.90 -0.34; O 3.04 -0.64 -1.70; O -3.41 -0.02 1.12; O 0.87 -3.49 0.03; O -2.57 -0.82 -2.39"}, "cell 4": {"from_its_crystal_eV": 2.67, "charge_correction_in_that_eV": 1.64, "film's_bonds_changed": {"broken": {"Hf–O": 35}, "made": {"Hf–O": 31}}, "neighbours_Å": "O 1.85, O 1.87, O 1.89, O 1.98, O 2.01, O 2.28", "guest's_Bader_charge_e": 2.54, "cell's_moment_μB": 2.0, "guest's_Hirshfeld_moment_μB": 1.36, "highest_filled_level": {"over_the_film's_valence_edge_eV": 0.81, "share_on_the_guest": 0.5}, "lowest_empty_level": {"over_the_film's_valence_edge_eV": 1.87, "share_on_the_guest": 0.51}, "atoms_within_3.6_Å_of_the_guest_xyz": "O 0.82 0.67 1.51; O -0.36 -1.76 0.54; O -0.16 1.42 -1.24; O 1.40 -0.82 -1.13; O -1.69 0.48 0.96; O -1.32 -0.63 -1.74; Hf -2.51 -1.38 0.76; Hf 1.58 -2.65 -0.02; Hf 0.28 -1.43 -2.81; O 2.20 2.31 0.02; Hf -1.93 2.49 0.78; O 2.22 -1.75 1.75; Hf 1.19 2.77 1.81; O -0.11 3.53 0.15; Hf -1.68 1.51 -2.74"}}}, "+6": {"mean_from_its_crystal_eV": {"r²SCAN": 5.16, "r²SCAN+rVV10": 4.96, "PBEsol": 4.82}, "mean_from_the_free_atom_eV": {"r²SCAN+rVV10": -3.0, "PBEsol": -3.97, "HSE06": -2.56, "DD-PBE0": -2.56}, "r²SCAN_lowest_sites": {"cell 1": {"from_its_crystal_eV": 5.97, "charge_correction_in_that_eV": 2.78, "film's_bonds_changed": {"broken": {"Hf–O": 28}, "made": {"Hf–O": 24}}, "neighbours_Å": "O 1.75, O 1.92, O 1.92, O 1.98, O 2.00, O 2.01", "guest's_Bader_charge_e": 2.83, "cell's_moment_μB": 1.0, "guest's_Hirshfeld_moment_μB": 0.71, "highest_filled_level": {"over_the_film's_valence_edge_eV": -0.25, "share_on_the_guest": 0.49}, "lowest_empty_level": {"over_the_film's_valence_edge_eV": 1.01, "share_on_the_guest": 0.51}}, "cell 4": {"from_its_crystal_eV": 3.67, "charge_correction_in_that_eV": 2.41, "film's_bonds_changed": {"broken": {"Hf–O": 33}, "made": {"Hf–O": 31}}, "neighbours_Å": "O 1.74, O 1.87, O 1.88, O 1.88, O 1.93, O 2.41", "guest's_Bader_charge_e": 2.82, "cell's_moment_μB": 1.0, "guest's_Hirshfeld_moment_μB": 0.68, "highest_filled_level": {"over_the_film's_valence_edge_eV": 0.11, "share_on_the_guest": 0.51}, "lowest_empty_level": {"over_the_film's_valence_edge_eV": 1.32, "share_on_the_guest": 0.5}, "atoms_within_3.6_Å_of_the_guest_xyz": "O 0.76 0.64 1.42; O -0.42 -1.76 0.47; O -0.23 1.37 -1.26; O 1.25 -0.79 -1.16; O -1.74 0.41 0.73; O -1.43 -0.67 -1.83; Hf -2.57 -1.48 0.65; O 2.12 2.27 0.00; Hf 1.49 -2.74 -0.10; O 2.14 -1.78 1.65; Hf -1.98 2.48 0.70; Hf 0.16 -1.45 -2.93; O -0.16 3.50 0.11; Hf 1.13 2.94 -1.72; Hf -1.76 1.42 -2.80"}}}}, "doubts": ["Some of these results are doubtful; see the notes after them."], "notes_on_the_results": {"doubts": ["At charge 0 in cell 2, in r²SCAN, r²SCAN+rVV10, PBEsol, HSE06 and DD-PBE0, an electron lies in the film, away from the guest.", "At charge 0 in cell 2, the film ends 1.61 eV lower in r²SCAN once the guest is taken out again, and that gain isn't counted.", "At charge +1 in cell 2, the film ends 1.61 eV lower in r²SCAN once the guest is taken out again, and that gain isn't counted.", "At charge +1, the cells' sites rank quite differently in PBEsol than in r²SCAN, so the mean there is probably too high, and its levels unsure.", "At charge +2 in cell 2, the film ends 1.61 eV lower in r²SCAN once the guest is taken out again, and that gain isn't counted.", "At charge +2, the cells' sites rank quite differently in PBEsol than in r²SCAN, so the mean there is probably too high, and its levels unsure.", "At charge +3 in cell 2, the film ends 1.61 eV lower in r²SCAN once the guest is taken out again, and that gain isn't counted.", "At charge +4 in cell 2, a site that was lower only by the film's own settling was passed over.", "At charge +4 in cell 2, the film ends 0.16 eV lower in r²SCAN once the guest is taken out again, and that gain isn't counted.", "At charge +5 in cell 2, a site that was lower only by the film's own settling was passed over.", "At charge +5 in cell 2, the film ends 0.16 eV lower in r²SCAN once the guest is taken out again, and that gain isn't counted.", "At charge +6 in cell 2, a site that was lower only by the film's own settling was passed over."]}, "run_times": ["the guest's starting places, by geometry alone, 4 runs: 5 to 6 s each on 4 vCPUs (AMD EPYC 9755).", "relaxations with a learned potential, and not DFT, 56 runs (109 atoms): 4 to 25 s each on one shared H100.", "relaxations at each charge, in r²SCAN at the searches' cutoff, in our DFT code, 4 runs (109 atoms): 399 to 432 s each on one H100.", "relaxations at each charge, in r²SCAN at the searches' cutoff, in our DFT code, 24 runs (109 atoms): 432 to 7,033 s each on 4 vCPUs (AMD EPYC, AMD EPYC 9755).", "single points in r²SCAN, then r²SCAN+rVV10, then PBEsol, with the search for lower states, in our DFT code, 32 runs (108 to 109 atoms): 116 to 1,296 s each on 8 vCPUs (AMD EPYC, AMD EPYC 9755, AMD EPYC 9845).", "single points in HSE06, then DD-PBE0, with the search for lower states, in our DFT code, 4 runs (108 atoms): 16 to 25 s each on one H200.", "relaxations of the film with the guest taken out, in r²SCAN at the searches' cutoff, in our DFT code, 15 runs (108 atoms): 255 to 1,598 s each on 4 vCPUs (AMD EPYC 9755).", "single points in r²SCAN, with the search for lower states, in our DFT code, 16 runs (108 atoms): 101 to 766 s each on 8 vCPUs (AMD EPYC 9755).", "single points in HSE06, then DD-PBE0, with the search for lower states, in our DFT code, 28 runs (109 atoms): 32 to 75 s each on one H100.", "the free atom in r²SCAN, in our DFT code (1 atoms): 25 s on 8 vCPUs (AMD EPYC).", "the free atom in r²SCAN+rVV10, in our DFT code (1 atoms): 38 s on 8 vCPUs (AMD EPYC).", "the free atom in PBEsol, in our DFT code (1 atoms): 18 s on 8 vCPUs (AMD EPYC).", "the free atom in HSE06, in our DFT code (1 atoms): 29 s on 8 vCPUs (AMD EPYC).", "the free atom in DD-PBE0, in our DFT code (1 atoms): 44 s on 8 vCPUs (AMD EPYC 9755).", "the guest's own crystal, relaxed in r²SCAN, in our DFT code (2 atoms): 18 s on 8 vCPUs (AMD EPYC).", "the guest's own crystal, relaxed in r²SCAN+rVV10, in our DFT code (2 atoms): 19 s on 8 vCPUs (AMD EPYC).", "the guest's own crystal, relaxed in PBEsol, in our DFT code (2 atoms): 13 s on 8 vCPUs (AMD EPYC)."]}